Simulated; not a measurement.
{"formula": "Sc2O3", "space_group": "Ia-3", "property": "the elastic constants, and the bulk, shear and Young's moduli", "method": {"name": "small strains, starting from the crystal as relaxed in vdW-DF-cx", "program": "VASP 6.6.1", "run_in": "vdW-DF-cx", "as_run": ["VASP strained the relaxed crystal, in vdW-DF-cx."], "in_general": "The cell is strained slightly along each independent direction, its atoms are relaxed, and the elastic constants are read from the stresses, in the ground state's own method and magnetic order. The moduli are Hill's means for a dense polycrystal at 0 K. They say how a perfect crystal gives at first, and nothing of when it yields or breaks. Our DFT code, VASP or ABINIT gives the forces and stresses, and our own scripts fit the constants to them. Outside our DFT code they also relax the atoms, and they correct VASP's stress for its cutoff."}, "notes": ["VASP strained the relaxed crystal, in vdW-DF-cx."], "caution": "Some of these results are doubtful; see the notes after them.", "values": {"bulk_modulus_in_GPa": null, "shear_modulus_in_GPa": null, "Young's_modulus_in_GPa": null}, "structure": {"cell": {"a": 9.809}, "sites": [["Sc", "8a", 0, 0, 0], ["Sc", "24d", 0.2863, 0, 0.25], ["O", "48e", 0.0953, 0.1417, 0.631]], "relaxed_in": "vdW-DF-cx", "starting_structure": "a measured one from the Crystallography Open Database"}, "notes_on_the_results": {"notes": ["Stiffness: no reliable result. Two cells with opposite strains lie on average 0.04 meV per atom lower than they would if their stress were linear in the strain, so the stresses give no reliable elastic constants. That happens where the atoms are about to shift off their places, and any strain of that kind tips them.", "A linear fit to the stresses all the same gives, in GPa, C₁₁ = 276, C₁₂ = 129, C₄₄ = 88.1 (atoms relaxed under strains of about 1%). Hill's mean of those gives a bulk modulus of 178 GPa and a shear modulus of 82.1 GPa. These numbers may be far off, and don't count as results."]}, "run_times": {"this_calculation": ["The learned potential PET-OMat, finite-difference Hessian to precondition DFT's relaxation, 3 runs (40 atoms): 13 to 20 s each on 4 vCPUs (AMD EPYC), summing to 51 s.", "VASP, vdW-DF-cx relaxation in a fixed cell for the elastic constants, 3 runs (40 atoms, 4×4×4 k-mesh): from 4.8 min (2 steps) to 34 min (3 steps) on 32 vCPUs, summing to 65 min.", "Together these used 35 vCPU-hours."]}}